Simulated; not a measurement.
{"formula": "AcWN3", "space_group": "R3c", "property": "relaxed structure and formation energy", "method": {"name": "r²SCAN", "program": "our DFT code", "known_error": "On compounds other than oxides and halides in our tests, it missed measured formation enthalpies by 0.06 eV per atom and volumes by 1.6% on average."}, "notes": ["A learned potential took the relaxation's first steps, and DFT finished it. No distortion of lower symmetry was looked for, except any that an order of spins or orbitals brings, so the crystal may be unstable against one.", "The values with spin–orbit coupling rest on a further run, with no atom moved. All the others leave it out. In our tests on six compounds, our DFT code and VASP differed by 0.01 eV per atom on average in the coupling's effect on the formation energy.", "The hull is built from a list of measured and predicted phases of these elements, in the same method. Most of those were relaxed by a learned potential and then loosely by DFT, which in a few left the potential's cell as it was.", "In our tests the cohesive energies of 22 transition metals missed by 0.4 eV per atom on average, and a compound carries its elements' errors in proportion.", "The formation energy is relative to fcc Ac, bcc W and N₂ molecules.", "Actinium has no stable isotope, so this crystal is radioactive.", "The gap in r²SCAN is typically 20 to 30% too narrow, by our tests.", "With spin–orbit coupling a gap in r²SCAN is usually too narrow, so it needn't be nearer the real one than the gap without."], "caution": "Some of these results are doubtful; see the notes after them.", "values": {"formation_energy_eV_per_atom": -1.201, "energy_above_hull_meV_per_atom": 0, "cohesive_energy_eV_per_atom": 6.37, "band_gap_eV": 1.31, "gap_is_direct": false, "least_direct_gap_eV": 1.4, "density_g_per_cm3": 11.07, "volume_Å3_per_atom": 13.59, "magnetic_order": "none", "formation_energy_with_spin_orbit_eV_per_atom": -1.185, "band_gap_with_spin_orbit_eV": 1.18, "least_direct_gap_with_spin_orbit_eV": 1.31, "dimensions_of_bonding": 3, "is_polar": true, "nearest_neighbours_Å": {"W–N": 1.88, "Ac–N": 2.7}, "neighbours": {"Ac": "12 N at 2.70 to 3.10 Å, 8 W at 3.49 to 3.62 Å and 6 Ac at 4.08 Å [AcN₁₂ cuboctahedron]", "W": "6 N (3 at 1.88 and 3 at 2.24 Å) and 8 Ac at 3.49 to 3.62 Å [WN₆ octahedron, uneven bonds, angles 80 to 100°]", "N": "2 W at 1.88 and 2.24 Å (165° apart) and 4 Ac at 2.70 to 3.10 Å"}, "lowest_mixture_of_other_formulas": [{"formula": "Ac2WN4", "space_group": "P2_1/c", "share_of_atoms": 0.7, "formation_energy_eV_per_atom": -1.398, "structure_is_by_analogy": true}, {"formula": "W2N3", "space_group": "Cm", "share_of_atoms": 0.25, "formation_energy_eV_per_atom": -0.562, "structure_is_from": "the Materials Project"}, {"formula": "N2", "space_group": "Pa-3", "share_of_atoms": 0.05, "formation_energy_eV_per_atom": -0.016, "structure_is_from": "the Materials Project"}], "energy_above_that_mixture_meV_per_atom": -81}, "structure": {"cell": {"a": 5.755, "c": 14.215}, "sites": [["Ac", "6a", 0, 0, 0], ["W", "6a", 0, 0, 0.2453], ["N", "18b", -0.0008, 0.4827, 0.0171]], "relaxed_in": "r²SCAN", "before_relaxation": {"source": "a guess, made by putting other elements into another crystal's structure, and relaxing or resizing it with learned potentials", "space_group": "R3c", "cell": {"a": 5.732, "c": 14.062}, "sites": [["Ac", "6a", 0, 0, 0], ["W", "6a", 0, 0, 0.2433], ["N", "18b", 0.0001, 0.4737, 0.0115]]}}, "notes_on_the_results": {"notes": ["Through its 12 N, Ac shares faces with 6 Ac and 8 W, and corners with 12 Ac. Through its 6 N, W shares faces with 8 Ac, and corners with 6 W (W–N–W 165°).", "Learned potentials relaxed some other structures of this formula and put them higher, and DFT didn't calculate them, so one may still be lower. The nearest is in space group C2/c, and is estimated to lie about 45 meV per atom higher.", "The relaxed crystal is itself among the listed phases, one built by analogy with a form of LaWN₃.", "No moments survive from a start with parallel spins.", "The band gap is indirect, from Γ to a point near k = (0, 0.17, 0.14). At their nearest, the two edges' k-points lie 0.22 Å⁻¹ apart. The least direct gap lies at a point near k = (0, 0.15, 0.23). Here k is in the reciprocal axes of the conventional cell."]}, "run_times": {"relaxation_and_ground_state": ["The learned potential PET-MAD, first guess at the structure, which DFT may not use (10 atoms): 12 s on 4 vCPUs (AMD EPYC).", "Our DFT code, r²SCAN single point, 2 runs (10 atoms): 10 s (50 k-points) and 36 s (4×4×4 k-mesh, spin-polarised) on 4 vCPUs (Intel Xeon).", "Our DFT code, r²SCAN relaxation, 2 runs (10 atoms, 4×4×4 k-mesh): 50 s (6 steps) and 54 s (10 steps) on 4 vCPUs.", "Our DFT code, r²SCAN relaxation (10 atoms, 7×7×7 k-mesh, 4 steps): 20 s on 16 vCPUs (AMD EPYC).", "Our DFT code, r²SCAN single point with band energies, 4 runs (10 atoms, 4×4×4 k-mesh): from 11 s (bands at 11 k-points) to 29 s (bands at 61 k-points) on 4 vCPUs, summing to 71 s.", "Our DFT code, r²SCAN+SOC single point with band energies (10 atoms, 50 k-points, bands at 10 k-points): 54 s on 4 vCPUs (Intel Xeon).", "Our DFT code, r²SCAN+SOC single point with band energies (10 atoms, 50 k-points, with a search for the band edges over many further k-points): 56 s on 16 vCPUs (AMD EPYC).", "Together these used 39 vCPU-minutes."]}}